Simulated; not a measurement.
{"property": "binding energies and charge levels of a defect pair", "host": "zinc-blende GaSb", "formula": "GaSb", "space_group": "F-43m", "defect": "Si on a site of Sb next to Si on a site of Sb", "symbol": "Si_Sb–Si_Sb", "method": "The defects' values and the gaps are calculated by DFT, and not measured. The main ones are the hybrid HSE06's, with r²SCAN's beside them where those were obtained. The program is the DFT code, a plane-wave PAW code, at 420 eV, with one mean-value k-point in each supercell. In every functional the cell is held at r²SCAN's lattice, and the host's sites and the distances between them are r²SCAN's. At each charge r²SCAN relaxed many starts in the small cell (sites, bonds made or broken, spins and random moves), and the best of those in the main cell. HSE06 then relaxed the best few at the charges that might be stable, with further starts where a carrier might settle on one atom. In the main cell the lowest states' energies add r²SCAN's change from that k-point to a 2×2×2 mesh. Charged cells have Kumagai and Oba's correction (Phys. Rev. B 89, 195205), by our own code, with the static permittivity. Band edges are the perfect crystal's in the same functional, a hybrid's from a coarse mesh plus r²SCAN's change to a fine one, and they aren't shifted to the measured gap. As a check of the size, r²SCAN's lowest structures were relaxed again in the large cell. There is no spin–orbit coupling, dispersion term or vibrational energy. Each run's spin is collinear and fixed. Open shells with no net spin were tried only on dangling bonds in a covalent crystal, or where some moments had turned over by themselves. Holes on separate anions were mostly tried only with parallel spins, so their net spin is undecided.", "known_error": "Against 60 measured levels of pairs, most of them in Si and none a deep one in an oxide, this method's HSE06 missed by 0.09 eV on average and by at most 0.42, so close levels or spins may be in the wrong order, and 14 of the 60 came out metastable or at or beyond a band's edge. Against 18 measured binding energies HSE06 missed by 0.21 eV on average and by at most 0.74, nearly always binding too strongly. Other functionals' values weren't checked against measurements. Levels in wide-gap oxides and nitrides are probably less sure, since they move with the share of exact exchange. The large cell moved about 95% of r²SCAN's levels and bindings by 0.09 eV or less, though it tends to move a layered host's further. Searching 61 defects again, with three times the random moves, found a lower state in HSE06 for 5 of them, by 0.2 to 0.5 eV, and at 7 of 183 stable charges.", "definitions": "The two parts are nearest neighbours of their kinds of site, and an interstitial lies beside its partner or on an atom beside it. A binding energy is the separate parts' energy less the pair's, so it's positive where they attract. At a fixed charge the parts share it in the cheapest way that their counted states allow, which may leave a hole (h⁺) or an electron (e⁻) to the crystal. At a given Fermi level each has its own stable charge, and electrons come and go at that level. A neutral defect is the lowest of its neutral state and its charged ones with their carriers given to the crystal, at the band's edge or self-trapped. Each charge has the lowest sites, shape and spin that were found for it, so a level may join states on unlike sites. Levels are thermodynamic. Stable charges, structures and unlabelled values are HSE06's. A level at or just beyond an edge is of a localised state, and may lie inside the real gap, above all where HSE06's is too narrow. Another functional's values are for the same charges, from its own valence band, and may lie outside its own gap. They're left out where no such state was obtained in it, or its lowest isn't counted. A state isn't counted if a carrier has over 30% of its weight spread on the far half of the atoms, so shallow, hydrogen-like levels are missing, and such a donor or acceptor shows as charged across the gap. Nor is one in which the host breaks down at an extreme charge, by joining its anions with more holes than the parts bring or by further atoms leaving their sites, though most that have a milder charge's shape do count, as do most pairs with v_O at +2. Such states weren't searched in full. A state's energy is its cell's less the perfect cell's, with its electrons exchanged at the valence band's top and no reservoir for its atoms. Its nearest atoms are in Å from its middle. An atom's moment is the spin in its share of the cell, which can be a neighbour's dangling bond's. A small v is a vacancy.", "notes_with_values_in_HSE06_unless_they_name_another_method": [], "band_gap_eV": {"HSE06": 0.76, "r2SCAN": 0.41}, "binding_energies": {"at_fixed_charge": [{"reaction": "Si_Sb(-1) + Si_Sb(-1) → Si_Sb–Si_Sb(-2)", "binding_eV": {"HSE06": -0.25, "r2SCAN": -0.24, "r2SCAN_in_the_large_cell": -0.24}}], "by_fermi_level_in_HSE06": [{"fermi_level": "the valence band's top", "reaction": "Si_Sb(-1) + Si_Sb(-1) → Si_Sb–Si_Sb(-2)", "binding_eV": {"HSE06": -0.25}}, {"fermi_level": "mid-gap", "reaction": "Si_Sb(-1) + Si_Sb(-1) → Si_Sb–Si_Sb(-2)", "binding_eV": {"HSE06": -0.25}}, {"fermi_level": "the conduction band's bottom", "reaction": "Si_Sb(-1) + Si_Sb(-1) → Si_Sb–Si_Sb(-2)", "binding_eV": {"HSE06": -0.25}}], "between_neutral_defects_in_HSE06": {"binding_eV": {"HSE06": -0.25}, "with_their_carriers_in_the_crystal": ["Si_Sb–Si_Sb(-2)", "Si_Sb(-1)"]}, "further_apart_in_r2SCAN": {"charge": -2, "about": "Some pairings beyond nearest neighbours, on the nearest pair's kinds of site, each relaxed once at its spin, with no search. A negative energy means that it's bound more strongly.", "pairings": [{"sites_apart_Å": 6.13, "energy_above_the_nearest_pair_eV": {"r2SCAN": -0.08}}]}}, "stable_charges_in_HSE06": [-2], "charge_transition_levels": [], "parts_alone": {"Si_Sb": {"stable_charges_in_HSE06": [-1], "charge_transition_levels": []}}, "states": [{"method": "HSE06, with r²SCAN's change to the finer mesh in its energy", "charge": -2, "stable_for_fermi_levels_eV": [0.0, 0.76], "net_spin_μB": 0, "structure": "One Si lies on a 4-fold site of Sb, with 4 Ga at 2.43 to 2.45 Å. One Si lies on a 4-fold site of Sb, with 4 Ga at 2.43 to 2.45 Å. Those two atoms are 4.22 Å apart.", "energy_eV": {"HSE06": 11707.243}, "of_which_Kumagai_Oba_correction_eV": 0.392, "nearest_atoms": ["Si 1.49 0.00 -1.49", "Si -1.49 0.00 1.49", "Ga -2.91 -1.43 0.13", "Ga 0.13 -1.43 -2.91", "Ga -2.91 1.38 2.92", "Ga 2.92 1.38 -2.91", "Ga -0.13 -1.43 2.92", "Ga 2.92 -1.43 -0.13", "Ga 0.01 1.24 0.01"]}], "search": {"charges_tried": [-4, -3, -2, -1, 0], "r2SCAN_relaxations_in_the_small_cell": 129, "r2SCAN_relaxations_in_the_main_cell": 5, "HSE06_relaxations": 1}, "host_crystal": {"lattice": "relaxed in r²SCAN", "primitive_cell_Å": ["3.0663 -3.0663 0.0000", "-3.0662 0.0000 -3.0659", "3.0663 3.0663 0.0000"], "atoms_Å": ["Ga 3.0663 3.0663 0.0000", "Sb 1.5332 -1.5332 -1.5330"], "static_permittivity_in_r2SCAN_xx_yy_zz": [16.8, 16.8, 16.8], "supercells": {"small": {"atoms": 64, "nearest_image_Å": 12.3}, "main": {"atoms": 216, "nearest_image_Å": 18.4, "matrix": [[3, 6, 3], [3, 0, 3], [3, 0, -3]], "k_point": [0.23, -0.23, -0.25]}, "large": {"atoms": 384, "nearest_image_Å": 24.5}}}, "run_times": ["search of many r²SCAN relaxations, four at a time, in the small cell, 7 runs (64 atoms): 566 to 1,759 s each on 16 vCPUs (AMD EPYC).", "r²SCAN relaxation, in the main cell, 7 runs: 6 to 11 s each on one H100.", "HSE06 band edges, in the primitive cell (2 atoms): 10 s on 32 vCPUs (AMD EPYC).", "r²SCAN band edges, in the primitive cell, 2 runs (2 atoms): 6 to 26 s each on 32 vCPUs (AMD EPYC).", "HSE06 relaxation, in the main cell, 2 runs: 19 to 22 s each on one H100.", "r²SCAN single point, in the main cell on 2×2×2 k-points, 4 runs: 12 to 14 s each on one H100.", "r²SCAN single point, in the main cell: 6 s on one H100.", "r²SCAN relaxation, in the large cell, 2 runs: 14 to 17 s each on one H100."]}